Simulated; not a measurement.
{"formula": "Y6Al2SiS14", "space_group": "P3", "property": "Raman spectrum", "method": {"name": "harmonic modes at Γ, from force constants, Born charges and Raman tensors by perturbation theory in r²SCAN, with Placzek's formula for a powder's areas at 532 nm and 300 K, off resonance", "program": "The DFT code, with our own scripts for the modes, their symmetries and their areas", "known_error": "In our tests on 40 insulators, half of 110 measured Raman lines were met within 1.4%, and nine in ten within 7%; the line of largest area was the one that is measured strongest in 8 of 10 crystals (whose spectra we took from memory), and no efficiency was set against a measured one."}, "notes": ["Strongest means of largest area. Widths aren't calculated, and a narrow line may stand taller.", "Only a few kinds of bond are examined in naming a mode's motion, so it may also stretch others.", "Stability away from Γ wasn't calculated.", "The remaining notes are on the crystal's structure and ground state.", "The gap in r²SCAN is typically 20 to 30% too narrow, by our tests."], "caution": "Some of these results are doubtful; see the notes after them.", "values": {"lines_allowed_by_symmetry": 44, "strongest_line_cm-1": 401, "strongest_line_percent_of_area": 14, "strongest_line_efficiency_1e-9_per_cm_per_sr": 210, "total_efficiency_1e-9_per_cm_per_sr": 1500, "lines": [{"frequency_cm-1": 63, "symmetry": "A", "area_percent_of_strongest": 5, "kinetic_energy_and_motion": "Y 77%, S 23%"}, {"frequency_cm-1": 89, "symmetry": "E", "area_percent_of_strongest": 48, "kinetic_energy_and_motion": "Y 83%, S 16%"}, {"frequency_cm-1": 93, "symmetry": "A", "area_percent_of_strongest": 21, "kinetic_energy_and_motion": "Y 62%, S 33%"}, {"frequency_cm-1": 94, "symmetry": "E", "area_percent_of_strongest": 11, "kinetic_energy_and_motion": "Y 80%, S 18%"}, {"frequency_cm-1": 103, "symmetry": "A", "area_percent_of_strongest": 14, "kinetic_energy_and_motion": "Y 79%, S 17%"}, {"frequency_cm-1": 107, "symmetry": "E", "area_percent_of_strongest": 1, "kinetic_energy_and_motion": "Y 73%, S 24%"}, {"frequency_cm-1": 121, "symmetry": "A", "area_percent_of_strongest": 36, "kinetic_energy_and_motion": "Y 41%, S 40%, Al 17%"}, {"frequency_cm-1": 122, "symmetry": "E", "area_percent_of_strongest": 28, "kinetic_energy_and_motion": "Y 68%, S 25%"}, {"frequency_cm-1": 130, "symmetry": "E", "area_percent_of_strongest": 5, "kinetic_energy_and_motion": "Y 74%, S 19%"}, {"frequency_cm-1": 144, "symmetry": "E", "area_percent_of_strongest": 45, "kinetic_energy_and_motion": "S 72%, Y 24%"}, {"frequency_cm-1": 155, "symmetry": "E", "area_percent_of_strongest": 4, "kinetic_energy_and_motion": "S 54%, Y 26%, Si 17%"}, {"frequency_cm-1": 161, "symmetry": "A", "area_percent_of_strongest": 46, "kinetic_energy_and_motion": "Y 65%, S 31%"}, {"frequency_cm-1": 162, "symmetry": "E", "area_percent_of_strongest": 6, "kinetic_energy_and_motion": "S 54%, Al 23%, Y 19%"}, {"frequency_cm-1": 173, "symmetry": "A", "area_percent_of_strongest": 14, "kinetic_energy_and_motion": "S 48%, Y 44%"}, {"frequency_cm-1": 184, "symmetry": "E", "area_percent_of_strongest": 41, "kinetic_energy_and_motion": "S 87%"}, {"frequency_cm-1": 193, "symmetry": "A", "area_percent_of_strongest": 10, "kinetic_energy_and_motion": "S 71%, Y 16%"}, {"frequency_cm-1": 195, "symmetry": "A", "area_percent_of_strongest": 4, "kinetic_energy_and_motion": "S 60%, Y 38%"}, {"frequency_cm-1": 203, "symmetry": "E", "area_percent_of_strongest": 6, "kinetic_energy_and_motion": "S 73%, Y 25%"}, {"frequency_cm-1": 209, "symmetry": "A", "area_percent_of_strongest": 12, "kinetic_energy_and_motion": "Y 54%, S 38%"}, {"frequency_cm-1": 209, "symmetry": "E", "area_percent_of_strongest": 5, "kinetic_energy_and_motion": "S 80%, Y 19%"}, {"frequency_cm-1": 217, "symmetry": "A", "area_percent_of_strongest": 4, "kinetic_energy_and_motion": "S 85%"}, {"frequency_cm-1": 221, "symmetry": "E", "area_percent_of_strongest": 5, "kinetic_energy_and_motion": "S 92%"}, {"frequency_cm-1": 222, "symmetry": "A", "area_percent_of_strongest": 2, "kinetic_energy_and_motion": "S 69%, Y 17%"}, {"frequency_cm-1": 233, "symmetry": "E", "area_percent_of_strongest": 3, "kinetic_energy_and_motion": "S 90%"}, {"frequency_cm-1": 242, "symmetry": "E", "area_percent_of_strongest": 63, "kinetic_energy_and_motion": "S 94%"}, {"frequency_cm-1": 243, "symmetry": "A", "area_percent_of_strongest": 3, "kinetic_energy_and_motion": "S 82%"}, {"frequency_cm-1": 261, "symmetry": "E", "area_percent_of_strongest": 12, "kinetic_energy_and_motion": "S 82%"}, {"frequency_cm-1": 268, "symmetry": "A", "area_percent_of_strongest": 3, "kinetic_energy_and_motion": "S 76%, Al 21%; stretches Al–S"}, {"frequency_cm-1": 275, "symmetry": "E", "area_percent_of_strongest": 7, "kinetic_energy_and_motion": "S 79%"}, {"frequency_cm-1": 278, "symmetry": "A", "area_percent_of_strongest": 12, "kinetic_energy_and_motion": "S 87%"}, {"frequency_cm-1": 280, "symmetry": "E", "area_percent_of_strongest": 17, "kinetic_energy_and_motion": "S 92%"}, {"frequency_cm-1": 286, "symmetry": "A", "area_percent_of_strongest": 5, "kinetic_energy_and_motion": "S 68%, Al 23%; stretches Al–S"}, {"frequency_cm-1": 294, "symmetry": "A", "area_percent_of_strongest": 29, "kinetic_energy_and_motion": "S 89%"}, {"frequency_cm-1": 299, "symmetry": "A", "area_percent_of_strongest": 3, "kinetic_energy_and_motion": "S 84%"}, {"frequency_cm-1": 299, "symmetry": "E", "area_percent_of_strongest": 8, "kinetic_energy_and_motion": "S 90%"}, {"frequency_cm-1": 313, "symmetry": "E", "area_percent_of_strongest": 10, "kinetic_energy_and_motion": "S 91%"}, {"frequency_cm-1": 319, "symmetry": "A", "area_percent_of_strongest": 27, "kinetic_energy_and_motion": "S 85%"}, {"frequency_cm-1": 347, "symmetry": "E", "area_percent_of_strongest": 6, "kinetic_energy_and_motion": "Al 51%, S 43%; stretches Al–S"}, {"frequency_cm-1": 367, "symmetry": "A", "area_percent_of_strongest": 28, "kinetic_energy_and_motion": "S 98%"}, {"frequency_cm-1": 401, "symmetry": "A", "area_percent_of_strongest": 100, "kinetic_energy_and_motion": "S 99%"}, {"frequency_cm-1": 445, "symmetry": "E", "area_percent_of_strongest": 5, "kinetic_energy_and_motion": "Al 54%, S 44%; stretches Al–S"}, {"frequency_cm-1": 497, "symmetry": "A", "area_percent_of_strongest": 3, "kinetic_energy_and_motion": "Al 60%, S 40%; stretches Al–S"}, {"frequency_cm-1": 523, "symmetry": "E", "area_percent_of_strongest": 3, "kinetic_energy_and_motion": "Si 60%, S 39%; stretches Si–S"}, {"frequency_cm-1": 539, "symmetry": "A", "area_percent_of_strongest": 4, "kinetic_energy_and_motion": "Si 63%, S 37%; stretches Si–S"}], "optical_modes_by_where_symmetry_allows_them": {"Raman and infrared": "22A + 22E"}, "mean_electronic_permittivity": 6.34}, "structure": {"cell": {"a": 9.699, "c": 5.924}, "sites": [["Y", "3d", 0.1132, 0.2986, 0], ["Y", "3d", 0.4729, 0.4383, 0.513], ["Al", "1a", 0, 0, 0.5845], ["Al", "1b", "1/3", "2/3", 0.6898], ["Si", "1c", "2/3", "1/3", 0.0895], ["S", "1a", 0, 0, 0.2114], ["S", "1c", "2/3", "1/3", 0.7319], ["S", "3d", 0.0981, 0.5684, 0.9243], ["S", "3d", 0.1862, 0.4243, 0.4586], ["S", "3d", 0.2417, 0.146, 0.7403], ["S", "3d", 0.4373, 0.1893, 0.2344]], "relaxed_in": "r²SCAN", "starting_structure": "a calculated one from the Materials Project"}, "ground_state": {"method": "r²SCAN", "program": "dft", "energy_above_hull_meV_per_atom": 5, "magnetic_order": "none"}, "notes_on_the_results": {"notes": ["In the vibration at 401 cm⁻¹, with the largest move of an atom taken as 0.1 Å, the first-order changes of length include +0.09 to +0.10 Å for Si–S (2.12 to 2.13 Å long) and −0.05 to +0.01 Å for Y–S (2.69 to 3.06 Å long, and changing most at 3.06).", "For the three strongest lines, the sites with at least 15% of the kinetic energy are: S6 (70%) and S2 (29%) in the A line at 401 cm⁻¹; S6 (46%) and S2 (27%) in the E line at 242 cm⁻¹; Y1 (72%) in the E line at 89 cm⁻¹. An element's sites are numbered in the structure's order.", "With a least direct gap of only 3.00 eV in r²SCAN, the Raman strengths are rough, and in our test a gap of 1.2 eV gave ZnO the wrong strongest line. They grow fast as a gap narrows, so any error in the gap shows in them, and a laser of 2.33 eV that is near the real gap, or above it, gives other strengths, by resonance.", "Polar modes are given at their transverse frequencies, with only the Raman area that is scattered within about 15 cm⁻¹ of those. Their longitudinal and oblique waves scatter at other frequencies, up to 551 cm⁻¹, and are left out of the lines, the total and the shares."]}, "run_times": {"this_property": ["r²SCAN DFPT Γ-point phonons, permittivity and Born charges with their ground state (23 atoms, 24 k-points, further k-points of its own for the field's response): 58 s on 16 vCPUs (AMD EPYC).", "r²SCAN DFPT Raman tensors and χ⁽²⁾ with their ground state (23 atoms, 12 k-points, 45-point k-mesh for the density and further k-points of its own for the field's response): 5.6 min on 16 vCPUs (Intel Xeon).", "Together these used 1.8 vCPU-hours."]}}